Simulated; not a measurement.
{"formula": "InGaSn4", "space_group": "Immm", "property": "relaxed structure and formation energy", "method": {"name": "r²SCAN", "program": "dft", "known_error": "On alloys and other crystals with few anions or none in our tests, it missed measured formation enthalpies by 0.05 eV per atom and volumes by 1.5% on average. Its competing phases and elements may have used any of our builds. Put on one zero, their energies agreed within 0.13 meV per atom in nine of ten, but about one magnetic run in fifty ended in another state."}, "notes": ["A learned potential took the relaxation's first steps, and DFT finished it. No distortion of lower symmetry was looked for, except any that an order of spins or orbitals brings, so the crystal may be unstable against one.", "The values with spin–orbit coupling rest on a further run, with no atom moved. All the others leave it out.", "The hull is built from a list of measured and predicted phases of these elements, in the same method. Most of those were relaxed by a learned potential and then loosely by DFT, which in a few left the potential's cell as it was.", "The states at the Fermi level are averaged over about 0.1 eV.", "The formation energy is relative to tetragonal In, α-Ga and grey Sn.", "Our list of phases has no other structure of this formula, so none was compared.", "r²SCAN puts grey tin, the reference for Sn, about 0.1 eV per atom too far below white tin, the metal (against the real difference in Mehl et al., arXiv:2010.07168). So a metal's formation energy can be about 0.1 eV too high for each Sn atom, as our fit to measured intermetallics also finds, with a wide scatter. That changes its energy above the hull only where elemental Sn is a competing phase."], "caution": "Some of these results are doubtful; see the notes after them.", "structure": {"cell": {"a": 5.505, "b": 6.213, "c": 9.117}, "sites": [["In", "2a", 0, 0, 0], ["Ga", "2d", 0.5, 0, 0.5], ["Sn", "8l", 0, 0.2496, 0.3301]], "relaxed_in": "r²SCAN", "before_relaxation": {"source": "a calculated one from the Alexandria database", "space_group": "C2/m", "cell": {"a": 8.263, "b": 9.336, "c": 5.493, "beta": 131.14}, "sites": [["In", "2a", 0, 0, 0], ["Ga", "2d", 0, 0.5, 0.5], ["Sn", "8j", 0.249, 0.3315, 0.2488]]}}, "values": {"formation_energy_eV_per_atom": 0.172, "energy_above_hull_meV_per_atom": 172, "cohesive_energy_eV_per_atom": 2.87, "band_gap_eV": 0.0, "states_at_fermi_level_per_eV_per_atom": 0.43, "unenhanced_sommerfeld_coefficient_mJ_per_K2_per_mol_of_atoms": 1.01, "density_g_per_cm3": 7.02, "volume_Å3_per_atom": 25.99, "magnetic_order": "none", "formation_energy_with_spin_orbit_eV_per_atom": 0.176, "band_gap_with_spin_orbit_eV": 0.0, "states_at_fermi_level_with_spin_orbit_per_eV_per_atom": 0.43, "dimensions_of_bonding": 3, "is_polar": false, "nearest_neighbours_Å": {"Sn–Sn": 3.1, "In–Ga": 3.11}, "neighbours": {"In": "2 Ga at 3.11 Å and 12 Sn (4 at 3.39 and 8 at 3.52 Å)", "Ga": "2 In at 3.11 Å and 4 Sn at 3.39 Å", "Sn": "5 Sn (2 at 3.10, 1 at 3.11 and 2 at 3.12 Å), 3 In (1 at 3.39 and 2 at 3.52 Å) and 3 Ga (1 at 3.39 and 2 at 3.52 Å)"}, "lowest_mixture_of_other_formulas": [{"formula": "Sn", "share_of_atoms": 0.667}, {"formula": "Ga", "share_of_atoms": 0.167}, {"formula": "In", "share_of_atoms": 0.167}], "energy_above_that_mixture_meV_per_atom": 172}, "notes_on_the_results": {"notes": ["In a separate calculation of its elastic constants at 0 K, a strain lowered the structure's energy, so it came out mechanically unstable. These values are for it undistorted.", "The crystal's relaxation began in space group C2/m with 6 atoms in the primitive cell, and ended within 0.03 Å of the higher symmetry of space group Immm.", "No moments survive from a start with parallel spins."]}, "run_times": {"relaxation_and_ground_state": ["The learned potential PET-MAD, first guess at the structure, which DFT may not use (6 atoms): 9 s on 4 vCPUs (AMD EPYC).", "r²SCAN single point, 3 runs (6 atoms): from 11 s (75 k-points, spin-polarised) to 16 s (224 k-points, spin-polarised, light settings) on 4 vCPUs (AMD EPYC), summing to 39 s.", "r²SCAN relaxation, 2 runs (6 atoms): 20 s (576 k-points, 6 steps) and 23 s (252 k-points, 11 steps) on 16 vCPUs (AMD EPYC).", "r²SCAN single point with band energies (6 atoms, 300 k-points, bands at 430 k-points): 11 s on 16 vCPUs (AMD EPYC).", "r²SCAN single point with density of states (6 atoms, 128 k-points, 1,024-point k-mesh for the density of states): 9 s on 16 vCPUs (AMD EPYC).", "r²SCAN+SOC single point with density of states (6 atoms, 128 k-points, 1,024-point k-mesh for the density of states): 26 s on 16 vCPUs (AMD EPYC).", "Together these used 27 vCPU-minutes."]}}